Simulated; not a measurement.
{"material": "amorphous SiO₂/largely crystalline HfO₂ with an oxide layer of 75% Sc and 25% Ba", "family": "dipole layers between amorphous silica and largely crystalline hafnia", "design": {"dopant": "Ba", "codopant": "Sc", "share": 75}, "added_cations_1e14_per_cm2": {"Ba": 1.81, "Sc": 5.44}, "method": "Learned potentials made this structure. NEP89 quenched the two films, and PET-MAD relaxed them, and then, with every mass set to 25 u, melted the middle of the stack at 5000 K, held it at 3200 K for 4.5 ps, cooled it to 1400 K in 9 ps and then to 100 K, and relaxed it. r²SCAN at 500 eV (PAW, Γ point, dipole correction) then relaxed it for up to 12 steps, towards 0.12 eV/Å. Atoms tagged 0 stayed where the potentials put them, and those tagged 2 moved as one body. The undoped stacks' and crystalline oxides' values were calculated beforehand in the DFT code, with the same PAW files. A threshold shift is the vacuum step of a blank, which is the same stack with a layer of HfO₂, less this stack's.", "check_against_measurements": "This method missed its check: for six elements, differences between mean shifts were 0.32 V off, where 0.25 was allowed and predicting no change gives 0.44. That supports a large change's direction, and not its size. The other quantities are unchecked. No measured shift was compared for Ba. Measured with Sc alone, in other stacks: −0.05 V for a whole film of its oxide, with fixed charge taken out (Adachi et al., ECS Transactions 11(4), 157, 2007).", "limits": "There is no silicon channel, gate metal or fixed charge, and the layer was put at the interface by hand. The potentials have no explicit long-range electrostatics. PET-MAD's energies favour large dipoles more than r²SCAN's do, so it probably exaggerates differences between layers. The slab's free faces can set its gap. The melt's height is fixed by an assumed volume for each oxide, which the added thickness mostly repeats.", "note": "This is one small glass. Its step scatters from glass to glass by 0.6 to 1.2 V, depending on the layer, so only the mean of many is a prediction. A state's shares are as the DFT code divides it among the atoms, and another division would give other shares.", "zero_of_the_shifts": "The blank only adds HfO₂ to HfO₂, which should shift nothing, yet its vacuum step lies 0.26 ± 0.05 V from that of the stack with no layer, for an unknown cause. So the zero of these shifts is unsure by about that much, and those from the blank were mostly more negative than the measured ones.", "threshold_shift_of_all_cells_V": {"mean": -0.555, "standard_error": 0.081, "cells": 128, "mean_from_the_stack_with_no_layer": -0.291}, "r2SCAN": {"vacuum_step_hafnia_less_silica_eV": -0.763, "slab_gap_eV": 4.434, "highest_filled_state_shares": {"O": 0.95, "Si": 0.0, "Hf": 0.04, "Sc": 0.02, "Ba": 0.0}, "lowest_empty_state_shares": {"O": 0.41, "Si": 0.01, "Hf": 0.48, "Sc": 0.1, "Ba": 0.0}, "threshold_shift_V": -1.161, "largest_force_left_eV_per_angstrom": 0.093, "dopants": {"Ba": {"effective_coordination_number": 6.24, "oxygen_bond_angstrom": 2.733, "share_of_its_oxygens_on_Si": 0.8, "share_of_its_oxygens_on_Hf": 0.2}, "Sc": {"effective_coordination_number": 4.94, "oxygen_bond_angstrom": 2.07, "share_of_its_oxygens_on_Si": 0.48, "share_of_its_oxygens_on_Hf": 0.56}}, "Si_O_Si_bridges": 42, "oxygens_on_one_Si": 12, "O_O_bonds": 0}, "structure_from_the_learned_potentials": {"cell_angstrom": [10.5, 10.5, 29.0], "elements": "O O O O O Si O Si O O O O Si O Si O Si O Si O O O O Si O Si Si Si O Si O O O Si O Si Si O Si Si O O Si O O Si O Si O O O O O O O Si Si O O O O Si O O O O O O Si O O Si O O O O Hf O Hf Hf Hf Hf O O O O O O O Hf O O O O O O Hf O Hf Hf O O O O O O Hf O O O O Hf O Hf O O O Hf O Hf O O O O Hf O O O O O Hf Hf Hf O O Hf Hf O O Hf O Hf Hf Hf Sc Sc O Ba O O Sc O O O O Ba Sc O Sc O O Sc O", "tags": "1110100010101001100111111110100100011111110100100011001110100000010000101121112222212122212111212212111121221121212122222211221222121111121121121111111111111111111", "positions_angstrom": [[3.8, 1.911, 10.524], [2.598, 7.878, 10.273], [6.923, 7.395, 12.514], [7.817, 4.798, 8.235], [9.022, 2.571, 11.685], [1.522, 1.25, 6.484], [5.402, 3.393, 7.978], [4.64, 0.647, 6.615], [5.968, 10.005, 13.401], [2.52, 8.545, 5.664], [3.908, 4.674, 9.973], [1.077, 5.396, 6.964], [4.281, 0.587, 9.673], [9.558, 6.74, 8.196], [8.636, 4.002, 7.078], [9.586, 0.964, 9.714], [3.82, 7.767, 11.379], [3.071, 0.876, 6.37], [10.462, 2.067, 8.837], [3.614, 8.719, 12.631], [8.45, 5.329, 13.877], [7.611, 6.822, 9.935], [5.625, 1.814, 12.345], [10.034, 3.765, 11.144], [9.806, 0.052, 12.409], [9.918, 4.682, 14.008], [6.104, 0.26, 12.014], [1.106, 8.886, 6.381], [5.983, 5.258, 11.405], [4.436, 5.568, 5.983], [0.708, 10.421, 5.921], [0.468, 5.629, 14.794], [4.964, 9.688, 5.981], [10.241, 6.297, 6.776], [1.336, 2.779, 5.878], [9.55, 10.01, 13.976], [4.387, 5.007, 11.456], [8.694, 8.625, 14.278], [4.061, 2.234, 12.116], [9.046, 0.967, 11.275], [3.545, 6.266, 12.029], [9.386, 4.998, 10.319], [2.011, 4.146, 6.511], [0.526, 3.02, 10.082], [1.316, 8.785, 8.008], [4.153, 4.334, 8.462], [3.068, 1.597, 13.229], [5.995, 3.208, 6.453], [0.04, 7.7, 5.998], [4.352, 5.691, 7.603], [0.113, 4.441, 12.498], [9.928, 3.366, 14.947], [7.597, 3.036, 6.348], [9.241, 5.176, 6.109], [2.917, 10.272, 9.441], [3.364, 1.755, 14.867], [6.514, 6.795, 11.11], [9.753, 3.099, 7.819], [7.56, 0.394, 11.338], [5.626, 4.54, 5.588], [3.855, 8.33, 7.903], [4.02, 8.399, 6.273], [4.667, 7.1, 5.537], [5.421, 1.825, 5.849], [1.115, 1.322, 8.029], [5.205, 10.288, 10.734], [2.792, 3.655, 7.864], [5.012, 0.698, 8.199], [2.661, 8.774, 8.925], [3.067, 4.83, 5.469], [3.967, 3.811, 12.407], [8.626, 5.834, 9.164], [4.158, 0.331, 18.085], [9.465, 3.092, 19.708], [2.508, 2.042, 23.53], [2.795, 8.104, 15.296], [4.363, 9.28, 19.335], [6.076, 8.279, 15.587], [7.758, 8.44, 23.103], [2.507, 5.854, 22.008], [0.758, 8.441, 23.106], [0.758, 3.19, 23.105], [7.758, 6.967, 21.715], [9.597, 0.368, 19.856], [0.757, 9.692, 21.521], [4.64, 5.539, 17.922], [0.759, 1.718, 21.715], [6.009, 7.295, 23.529], [0.758, 4.442, 21.523], [6.106, 6.997, 17.305], [9.506, 9.734, 23.476], [4.196, 7.984, 17.675], [2.461, 5.641, 19.647], [2.665, 5.267, 16.39], [9.507, 2.042, 23.529], [2.532, 3.124, 19.533], [4.259, 8.44, 23.106], [7.757, 1.717, 21.715], [5.991, 1.493, 18.065], [6.007, 5.854, 22.007], [8.031, 0.145, 17.859], [6.023, 2.998, 19.604], [6.038, 5.48, 19.996], [7.761, 5.681, 17.947], [2.508, 7.293, 23.531], [9.57, 8.306, 19.523], [6.007, 0.604, 22.005], [9.508, 7.293, 23.531], [6.174, 8.243, 19.161], [2.559, 8.336, 19.547], [4.256, 4.44, 21.524], [0.886, 9.444, 19.37], [7.757, 9.691, 21.519], [2.6, 6.737, 17.876], [4.256, 9.69, 21.522], [4.61, 2.794, 14.964], [2.505, 9.735, 23.479], [2.507, 0.605, 22.006], [0.758, 6.968, 21.716], [9.508, 0.605, 22.004], [6.008, 2.044, 23.53], [6.007, 4.486, 23.481], [6.116, 0.248, 19.781], [9.539, 5.637, 19.869], [7.758, 3.189, 23.106], [4.258, 1.718, 21.716], [4.363, 2.878, 17.717], [4.257, 6.966, 21.719], [7.756, 4.441, 21.522], [2.505, 4.484, 23.482], [7.666, 4.249, 19.406], [9.508, 5.854, 22.006], [7.814, 9.383, 19.398], [0.928, 0.226, 17.716], [0.45, 5.39, 17.75], [2.543, 1.666, 18.152], [4.408, 4.229, 19.444], [9.507, 4.483, 23.479], [2.324, 0.444, 19.867], [9.471, 1.654, 18.295], [6.008, 9.735, 23.478], [0.716, 4.221, 19.431], [9.499, 6.823, 18.148], [4.258, 3.189, 23.107], [7.398, 6.998, 14.306], [1.716, 9.512, 16.039], [2.246, 2.37, 15.906], [1.286, 7.415, 13.277], [0.895, 8.005, 17.597], [8.743, 0.57, 14.889], [4.43, 9.106, 14.497], [0.645, 2.796, 17.844], [6.228, 0.82, 16.211], [8.058, 8.078, 17.276], [5.207, 7.612, 10.565], [7.278, 2.7, 14.552], [4.455, 4.44, 16.158], [3.4, 0.181, 15.341], [0.992, 4.091, 16.132], [7.787, 2.725, 17.811], [0.545, 9.674, 14.504], [7.486, 9.82, 15.942], [6.01, 5.682, 15.66]]}, "structure_after_r2SCAN": {"cell_angstrom": [10.5, 10.5, 29.0], "elements": "O O O O O Si O Si O O O O Si O Si O Si O Si O O O O Si O Si Si Si O Si O O O Si O Si Si O Si Si O O Si O O Si O Si O O O O O O O Si Si O O O O Si O O O O O O Si O O Si O O O O Hf O Hf Hf Hf Hf O O O O O O O Hf O O O O O O Hf O Hf Hf O O O O O O Hf O O O O Hf O Hf O O O Hf O Hf O O O O Hf O O O O O Hf Hf Hf O O Hf Hf O O Hf O Hf Hf Hf Sc Sc O Ba O O Sc O O O O Ba Sc O Sc O O Sc O", "tags": "1110100010101001100111111110100100011111110100100011001110100000010000101121112222212122212111212212111121221121212122222211221222121111121121121111111111111111111", "positions_angstrom": [[3.869, 1.96, 10.443], [2.65, 7.907, 10.298], [6.938, 7.459, 12.499], [7.817, 4.798, 8.235], [9.129, 2.564, 11.654], [1.522, 1.25, 6.484], [5.402, 3.393, 7.978], [4.64, 0.647, 6.615], [6.099, 10.121, 13.346], [2.52, 8.545, 5.664], [3.914, 4.727, 9.957], [1.077, 5.396, 6.964], [4.304, 0.591, 9.662], [9.558, 6.74, 8.196], [8.636, 4.002, 7.078], [9.558, 0.968, 9.619], [3.92, 7.814, 11.369], [3.071, 0.876, 6.37], [10.462, 2.067, 8.837], [3.783, 8.748, 12.643], [8.808, 5.391, 13.671], [7.683, 6.872, 9.942], [5.818, 1.913, 12.142], [10.132, 3.765, 11.089], [10.09, 0.048, 12.164], [10.266, 4.748, 13.869], [6.221, 0.322, 11.937], [1.106, 8.886, 6.381], [6.045, 5.305, 11.338], [4.436, 5.568, 5.983], [0.708, 10.421, 5.921], [0.832, 5.741, 14.562], [4.964, 9.688, 5.981], [10.241, 6.297, 6.776], [1.336, 2.779, 5.878], [9.89, 10.074, 13.748], [4.449, 5.058, 11.421], [9.145, 8.637, 14.01], [4.232, 2.288, 12.01], [9.154, 0.965, 11.199], [3.647, 6.318, 12.024], [9.406, 4.974, 10.296], [2.011, 4.146, 6.511], [0.593, 3.001, 10.03], [1.316, 8.785, 8.008], [4.153, 4.334, 8.462], [3.331, 1.571, 13.135], [5.995, 3.208, 6.453], [0.04, 7.7, 5.998], [4.352, 5.691, 7.603], [0.381, 4.41, 12.354], [10.316, 3.477, 14.86], [7.597, 3.036, 6.348], [9.241, 5.176, 6.109], [2.939, 10.269, 9.453], [3.781, 1.796, 14.719], [6.564, 6.85, 11.092], [9.753, 3.099, 7.819], [7.703, 0.336, 11.327], [5.626, 4.54, 5.588], [3.855, 8.33, 7.903], [4.02, 8.399, 6.273], [4.667, 7.1, 5.537], [5.421, 1.825, 5.849], [1.115, 1.322, 8.029], [5.275, 10.321, 10.702], [2.792, 3.655, 7.864], [5.012, 0.698, 8.199], [2.661, 8.774, 8.925], [3.067, 4.83, 5.469], [4.057, 3.844, 12.351], [8.626, 5.834, 9.164], [4.711, 0.625, 17.842], [9.989, 3.37, 19.426], [3.063, 2.305, 23.227], [3.086, 8.128, 15.418], [4.836, 9.554, 19.065], [6.563, 8.401, 15.458], [8.313, 8.703, 22.8], [3.061, 6.117, 21.704], [1.312, 8.704, 22.802], [1.313, 3.453, 22.802], [8.313, 7.23, 21.412], [10.128, 0.634, 19.561], [1.312, 9.955, 21.218], [5.061, 5.818, 17.583], [1.313, 1.982, 21.412], [6.564, 7.558, 23.226], [1.313, 4.704, 21.219], [6.604, 7.206, 17.22], [10.06, 9.997, 23.173], [4.759, 8.268, 17.409], [2.999, 5.879, 19.323], [3.162, 5.396, 16.025], [10.062, 2.305, 23.226], [3.083, 3.357, 19.294], [4.813, 8.703, 22.803], [8.312, 1.98, 21.412], [6.536, 1.768, 17.854], [6.562, 6.116, 21.704], [8.521, 0.466, 17.599], [6.543, 3.297, 19.33], [6.57, 5.799, 19.625], [8.326, 5.934, 17.627], [3.062, 7.556, 23.228], [10.089, 8.558, 19.333], [6.561, 0.867, 21.701], [10.062, 7.556, 23.227], [6.663, 8.522, 18.957], [3.044, 8.578, 19.16], [4.81, 4.703, 21.221], [1.372, 9.688, 19.112], [8.312, 9.954, 21.216], [3.115, 7.048, 17.364], [4.81, 9.953, 21.219], [5.006, 2.856, 14.724], [3.06, 9.998, 23.176], [3.062, 0.868, 21.702], [1.313, 7.231, 21.413], [10.062, 0.868, 21.701], [6.562, 2.307, 23.227], [6.562, 4.748, 23.178], [6.668, 0.525, 19.52], [10.095, 5.9, 19.574], [8.312, 3.452, 22.802], [4.812, 1.981, 21.413], [4.883, 3.16, 17.45], [4.812, 7.229, 21.416], [8.31, 4.704, 21.219], [3.059, 4.748, 23.179], [8.204, 4.507, 19.1], [10.063, 6.117, 21.703], [8.344, 9.643, 19.108], [1.412, 0.495, 17.467], [1.004, 5.682, 17.442], [3.081, 1.914, 17.914], [4.89, 4.529, 19.139], [10.062, 4.746, 23.175], [2.89, 0.648, 19.58], [9.997, 1.952, 18.034], [6.563, 9.998, 23.175], [1.301, 4.531, 19.142], [10.039, 7.108, 17.912], [4.812, 3.452, 22.803], [7.74, 7.038, 14.188], [2.019, 9.745, 15.88], [2.692, 2.451, 15.742], [1.361, 7.592, 13.091], [1.272, 8.31, 17.342], [9.045, 0.657, 14.569], [4.777, 9.083, 14.476], [1.196, 3.077, 17.625], [6.673, 1.045, 15.991], [8.548, 8.414, 17.181], [5.27, 7.655, 10.503], [7.638, 2.838, 14.296], [4.946, 4.591, 15.872], [3.81, 0.224, 15.226], [1.483, 4.265, 15.899], [8.304, 3.018, 17.525], [0.9, 9.865, 14.3], [7.867, 10.03, 15.781], [6.504, 5.821, 15.418]]}, "run_times": ["melt and quench of 2 cells with the learned potential PET-MAD, 64 runs (163 atoms): 2,089 to 5,390 s each on 4 vCPUs (AMD EPYC, Intel Xeon).", "r²SCAN relaxation, 128 runs (163 atoms): 116 to 1,160 s each on 16 vCPUs (AMD EPYC, Intel Xeon).", "HSE06 single point, 4 runs (163 atoms): 442 to 1,558 s each on 16 vCPUs (AMD EPYC, Intel Xeon)."]}